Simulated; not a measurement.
{"formula": "Cr8Co", "space_group": "I4/mmm", "property": "magnetic ground state among collinear orders", "method": {"name": "r²SCAN", "program": "dft", "known_error": "On metals of V to Ni other than oxides and halides in our tests, it told rightly whether a magnet has a net moment or is an antiferromagnet in 82 of 96, made strong magnets' net moments 14% too large on average, and gave moments to 13 of 22 that have no magnetic order. Its competing phases and elements may have used any of our builds. Put on one zero, their energies agreed within 0.13 meV per atom in nine of ten, but about one magnetic run in fifty ended in another state."}, "notes": ["The moments are spins alone, and a site's is that within a sphere whose radius is about 0.4 of its atom's shortest bond.", "A label such as Cr1 counts that element's sites, in the structure's order.", "r²SCAN puts the magnetic metals Cr, Fe and Co too low in energy beside many of their compounds, so one that has been made can seem unstable, most of all where that element is among its competing phases.", "Plain r²SCAN's moments in the antiferromagnetic metals that we tested were about right where the measured ones are large, but 1 to 2 μB too high where those are about 2 μB or less. Plain r²SCAN also gives moments, small or large, to many metals that have no magnetic order."], "caution": "Some of these results are doubtful; see the notes after them.", "values": {"magnetic_order": "antiferromagnetic", "kind_of_order_is_decided_in_this_method": true, "net_moment_μB_per_formula_unit": 0.0, "site_moments_μB": {"Cr1": [2.39, -2.39], "Cr2": [2.45, -2.45], "Co": [1.1, -1.1]}, "list_of_orders": [{"order": "the ground state's order (spins opposed in none of the Co–Cr1 pairs at 2.52 Å, all of the Cr1–Cr2 pairs at 2.53 Å and all of the Cr2–Cr2 pairs at 2.56 Å)", "energy_meV_per_magnetic_atom": -292}, {"order": "spins opposed in half of the Co–Cr1 pairs at 2.52 Å, half of the Cr1–Cr2 pairs at 2.53 Å and all of the Cr2–Cr2 pairs at 2.56 Å (1.6 μB on Co)", "energy_meV_per_magnetic_atom": -15.3}, {"order": "spins opposed in none of the Co–Cr1 pairs at 2.52 Å, all of the Cr1–Cr2 pairs at 2.53 Å and none of the Cr2–Cr2 pairs at 2.56 Å (1.4 to 1.8 μB on Cr and 1.6 μB on Co)", "energy_meV_per_magnetic_atom": 0}]}, "structure": {"cell": {"a": 8.771, "c": 2.952}, "sites": [["Cr", "8h", 0.335, 0.335, 0], ["Cr", "8i", 0.3314, 0, 0], ["Co", "2a", 0, 0, 0]], "relaxed_in": "r²SCAN", "starting_structure": "a calculated one from the Alexandria database"}, "ground_state": {"method": "r²SCAN", "program": "dft", "energy_above_hull_meV_per_atom": 72}, "notes_on_the_results": {"notes": ["By their coarse meshes of k-points, the list's energies can be several meV off.", "Spins are opposed in all of the Cr1–Cr2 pairs at 2.53 Å and in all of the Cr2–Cr2 pairs at 2.56 Å.", "This is the lowest state found from 70 collinear starts. The list's distances and energies, per Cr or Co atom, are from rougher runs with fewer k-points, on one structure close to the final one. With the two compared states relaxed and with the full k-points, this state lies 226 meV per Cr or Co atom below the state whose large Cr and Co spins are parallel.", "In the relaxed state with parallel spins, an ion's moment is under half of its size here, so that difference isn't a coupling of the spins."]}}